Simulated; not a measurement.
{"material": "amorphous Si₀.₈Zr₀.₂O₂ on monolayer WSe₂", "family": "amorphous insulators on monolayer channels", "design": {"channel": "WSe2", "host": "Si", "guest": "Zr", "share": 0.2, "nitrogen": 0}, "what": "one periodic stack of amorphous Si₀.₈Zr₀.₂O₂ and monolayer WSe₂, with two interfaces", "formula": "W12Zr9H8O94Se24Si36", "method": "A stack is periodic, with one perfect trigonal prismatic sheet of 12 formula units between the two faces of a film of the insulator. The film was melted and quenched alone by the learned potential PET-MAD, with every mass set to 25 u, and four hydrogens on each face, which extra anions balance (two H₂O in an oxide). Restraints kept it within 21 Å, the anions apart, and each hydrogen on an anion near its face. That potential, with D3's dispersion, laid the sheet on the film and set the stack's height. Then r²SCAN+rVV10 relaxed its atoms for up to about eight steps at Γ, and r²SCAN at one other k-point lined up the sheet and the film's middle by the potentials at their atoms. The insulator's edges are medians over 6 cells of the glass alone, which PET-MAD quenched and r²SCAN relaxed. They are from PBE0 with 1/ε∞ of exact exchange, in one snapshot of PET-MAD's zero-point and 300 K vibrations. The sheet is cut from the 2H crystal, as r²SCAN+rVV10 relaxes that. Its edges are the free sheet's in HSE06, each moved as spin–orbit coupling moves r²SCAN's. The code is our DFT code, but for the crystal, the spin–orbit shifts and the glass's ε∞, which are VASP's.", "check_against_measurements": {"summary": "This method failed its check, against 20 barriers for holes by photoemission on MoS₂ and WS₂ of one or more layers. A change of insulator was 1.31 eV off (root mean square), where 0.5 was allowed and predicting no change gives 1.28. The values were 1.0 eV off, and the worst, one each of TiO₂ and ZnO, 2.5 eV. Three changes of channel on silica were 0.95 eV off, against 0.57. Six conduction edges by internal photoemission were from 0.4 eV too low to 1.4 eV too high. These figures are from before hydrogen was tethered to the anions in the melt. The channel's gap, which the barrier for electrons subtracts, is unchecked, as are the density, the permittivity and the bonds.", "properties": {}}, "caveats": ["The barriers rest on the dipoles of the film's faces, which the potential and the assumed amount of hydrogen set, and the standard errors leave that out. The potential feels no long-range field, and nothing keeps a film unpolarised. So a stack's barriers are for the film's middle, between faces whose own can differ by 2 eV. An insulator that is grown on a sheet may meet it quite differently, and its screening of the sheet's gap isn't included.", "A stack has a gap if r²SCAN gives it over 0.3 eV at its one k-point. The others are averaged in, and the mean is unsound if they are the majority.", "By our own rule, a cell is partly crystallised if its cations' strongest Bragg peak is over half a perfect crystal's. Glassy ones have 0.15 to 0.4 of it, and some lie between.", "The hybrid's gaps of these glasses can miss those of real films by about 2 eV either way. Silica's is 9.9 eV against a measured 8.9 (Afanas'ev and Stesmans, 2000).", "The quick quench leaves defects in some films, such as molecules of water, or silicon with under four anions."], "against_photoemission": "This very pair wasn't compared. In the check's SiO₂ on multilayer WSe₂, the insulator's conduction edge over the channel's valence edge is 0.41 eV below one group's measured value. This design may miss by another amount.", "this_stack": {"electron_barrier_ev": 2.711, "hole_barrier_ev": 4.508, "r2scan_gap_at_one_k_point_ev": 2.312}, "mean_of_all_stacks": {"electron_barrier_ev": 2.166, "hole_barrier_ev": 5.052, "percent_with_a_gap": 100.0}, "partly_crystallised": false, "strongest_bragg_peak_of_the_cations": 0.199, "closest_pair_across_without_hydrogen": {"atoms": "Se–O", "angstrom": 3.04}, "hydrogens_on_no_anion": 0, "oxygens_with_two_or_more_hydrogens": 0, "silicons_with_under_four_anions": 0, "quench_ps": 13.8, "structure_from_learned_potential": {"lattice_angstrom": [[11.424, 0.0, 0.0], [-5.712, 9.894, 0.0], [0.0, 0.0, 28.041]], "sites_fractional": [["W", 0.1792, 0.6823, 0.0562], ["Se", 0.8455, 0.3487, 0.997], ["Se", 0.8451, 0.3487, 0.1152], ["W", 0.3451, 0.0152, 0.0556], ["Se", 0.0136, 0.6833, 0.9972], ["Se", 0.0124, 0.6821, 0.1157], ["W", 0.1786, 0.1815, 0.055], ["Se", 0.8473, 0.8502, 0.9969], ["Se", 0.8441, 0.848, 0.1151], ["W", 0.3448, 0.5145, 0.0547], ["Se", 0.0114, 0.1823, 0.9963], ["Se", 0.0131, 0.1825, 0.115], ["W", 0.5119, 0.8489, 0.0553], ["Se", 0.1777, 0.5157, 0.9965], ["Se", 0.1799, 0.5149, 0.115], ["W", 0.5115, 0.3476, 0.0546], ["Se", 0.1782, 0.0143, 0.9961], ["Se", 0.1796, 0.0166, 0.1151], ["W", 0.6793, 0.6826, 0.0551], ["Se", 0.3447, 0.3475, 0.9951], ["Se", 0.3461, 0.3485, 0.1133], ["W", 0.8458, 0.0159, 0.056], ["Se", 0.5124, 0.6823, 0.9957], ["Se", 0.5115, 0.6808, 0.1138], ["W", 0.6781, 0.1822, 0.0557], ["Se", 0.3449, 0.8482, 0.9964], ["Se", 0.3465, 0.8493, 0.1151], ["W", 0.8467, 0.5158, 0.0559], ["Se", 0.5119, 0.1807, 0.9957], ["Se", 0.5114, 0.1827, 0.1147], ["W", 0.0129, 0.8492, 0.0563], ["Se", 0.6804, 0.5151, 0.9961], ["Se", 0.678, 0.5155, 0.1137], ["W", 0.0123, 0.3489, 0.0559], ["Se", 0.6796, 0.016, 0.9964], ["Se", 0.6779, 0.0154, 0.1147], ["Si", 0.5845, 0.6044, 0.3315], ["Si", 0.2286, 0.0408, 0.6919], ["O", 0.9211, 0.1444, 0.374], ["O", 0.4787, 0.0454, 0.3568], ["O", 0.0188, 0.7944, 0.2832], ["O", 0.2156, 0.4455, 0.3992], ["O", 0.4017, 0.2092, 0.3109], ["O", 0.2502, 0.5709, 0.6072], ["O", 0.4299, 0.5053, 0.3472], ["O", 0.1283, 0.6422, 0.2513], ["Si", 0.5513, 0.7069, 0.2417], ["O", 0.2175, 0.8943, 0.687], ["O", 0.1312, 0.1405, 0.4136], ["O", 0.7726, 0.4773, 0.7254], ["O", 0.8822, 0.9372, 0.4253], ["O", 0.697, 0.0656, 0.6828], ["O", 0.9799, 0.3066, 0.4465], ["O", 0.5159, 0.3979, 0.6972], ["O", 0.7698, 0.6916, 0.4615], ["Zr", 0.6114, 0.896, 0.6484], ["O", 0.7621, 0.3455, 0.5385], ["O", 0.0708, 0.3067, 0.5661], ["O", 0.7856, 0.9103, 0.7688], ["Si", 0.2579, 0.1505, 0.4422], ["Si", 0.5226, 0.3514, 0.4696], ["O", 0.6206, 0.3838, 0.6047], ["O", 0.2809, 0.5082, 0.6977], ["O", 0.5829, 0.3736, 0.8729], ["O", 0.5803, 0.1216, 0.5819], ["O", 0.9935, 0.9693, 0.3423], ["O", 0.9758, 0.5672, 0.326], ["O", 0.3549, 0.132, 0.4028], ["Si", 0.5602, 0.0221, 0.8234], ["O", 0.6263, 0.6226, 0.2217], ["O", 0.6113, 0.3872, 0.2185], ["Si", 0.24, 0.1769, 0.7836], ["O", 0.577, 0.3391, 0.7833], ["O", 0.9028, 0.5427, 0.8978], ["Si", 0.1451, 0.7475, 0.7121], ["O", 0.8351, 0.2352, 0.606], ["O", 0.2299, 0.7547, 0.7592], ["Si", 0.1176, 0.4543, 0.4397], ["O", 0.9665, 0.2262, 0.8197], ["O", 0.0513, 0.3722, 0.6551], ["O", 0.2186, 0.961, 0.3348], ["O", 0.5061, 0.8994, 0.5322], ["O", 0.5816, 0.775, 0.7041], ["O", 0.7526, 0.1024, 0.5258], ["O", 0.2553, 0.5827, 0.3186], ["Si", 0.7344, 0.2046, 0.5617], ["Si", 0.4572, 0.967, 0.5739], ["O", 0.8781, 0.9574, 0.8836], ["O", 0.5888, 0.0414, 0.7671], ["O", 0.3574, 0.8353, 0.2821], ["O", 0.1136, 0.7919, 0.5146], ["O", 0.147, 0.6177, 0.8608], ["O", 0.8294, 0.6284, 0.8044], ["O", 0.5216, 0.1321, 0.8427], ["Si", 0.8422, 0.6282, 0.7468], ["Zr", 0.2739, 0.2473, 0.2751], ["O", 0.5858, 0.7223, 0.2985], ["Si", 0.9483, 0.3303, 0.7861], ["Si", 0.9361, 0.5068, 0.3796], ["Zr", 0.9066, 0.0302, 0.8194], ["O", 0.365, 0.4003, 0.586], ["Zr", 0.5191, 0.0711, 0.428], ["O", 0.5498, 0.2259, 0.4669], ["O", 0.9794, 0.118, 0.6291], ["O", 0.0906, 0.0707, 0.8017], ["O", 0.7041, 0.0463, 0.8472], ["O", 0.0914, 0.4268, 0.7602], ["O", 0.7145, 0.684, 0.8951], ["O", 0.5919, 0.4358, 0.5172], ["Si", 0.9831, 0.0495, 0.3884], ["Zr", 0.9658, 0.7841, 0.5543], ["O", 0.0773, 0.022, 0.6926], ["O", 0.8237, 0.5958, 0.5612], ["Si", 0.2437, 0.4495, 0.752], ["Si", 0.2717, 0.4665, 0.3462], ["O", 0.6202, 0.851, 0.2142], ["Si", 0.7025, 0.4423, 0.5557], ["O", 0.2916, 0.1094, 0.7435], ["Si", 0.5027, 0.2615, 0.8319], ["Si", 0.7322, 0.8168, 0.722], ["Zr", 0.2934, 0.7011, 0.8135], ["O", 0.8277, 0.2516, 0.7486], ["O", 0.8553, 0.3426, 0.3753], ["O", 0.3384, 0.5655, 0.7901], ["O", 0.0643, 0.5507, 0.4152], ["O", 0.9912, 0.8885, 0.6131], ["O", 0.1342, 0.0571, 0.2641], ["O", 0.6916, 0.8941, 0.5846], ["Zr", 0.2466, 0.4579, 0.5538], ["O", 0.9171, 0.4259, 0.821], ["Si", 0.983, 0.2558, 0.6148], ["Si", 0.2796, 0.6753, 0.2717], ["O", 0.3168, 0.1385, 0.6487], ["Si", 0.3653, 0.0873, 0.3474], ["O", 0.2128, 0.0358, 0.4824], ["O", 0.7121, 0.1176, 0.4242], ["O", 0.4454, 0.8717, 0.8375], ["Si", 0.6141, 0.362, 0.727], ["O", 0.3279, 0.3647, 0.2199], ["O", 0.247, 0.3117, 0.7606], ["Si", 0.0882, 0.9435, 0.3056], ["O", 0.345, 0.2179, 0.8284], ["O", 0.0044, 0.3768, 0.9025], ["Si", 0.8627, 0.2238, 0.4062], ["O", 0.3568, 0.9232, 0.4611], ["O", 0.6876, 0.6709, 0.375], ["O", 0.6398, 0.5199, 0.3012], ["O", 0.4441, 0.8869, 0.623], ["Si", 0.968, 0.9821, 0.6503], ["O", 0.5908, 0.4513, 0.4246], ["O", 0.3843, 0.6459, 0.2367], ["Si", 0.7261, 0.5943, 0.4156], ["O", 0.1375, 0.6326, 0.6766], ["Zr", 0.4445, 0.3296, 0.6322], ["Si", 0.9953, 0.6438, 0.2759], ["O", 0.9145, 0.8926, 0.5161], ["O", 0.7524, 0.689, 0.7263], ["O", 0.6845, 0.8617, 0.4877], ["O", 0.6068, 0.2261, 0.7062], ["Si", 0.664, 0.9375, 0.5327], ["O", 0.8158, 0.9005, 0.6735], ["O", 0.359, 0.2965, 0.467], ["O", 0.1952, 0.326, 0.3166], ["Si", 0.6888, 0.5316, 0.2462], ["Si", 0.9967, 0.4934, 0.8714], ["O", 0.8457, 0.5669, 0.4008], ["Si", 0.1809, 0.5243, 0.6595], ["O", 0.2038, 0.5029, 0.4882], ["O", 0.9957, 0.7124, 0.7289], ["Si", 0.6817, 0.1475, 0.7258], ["O", 0.8511, 0.5754, 0.2452], ["Si", 0.8132, 0.8482, 0.4717], ["Si", 0.2546, 0.9251, 0.5009], ["O", 0.3295, 0.9732, 0.553], ["Zr", 0.7518, 0.5485, 0.8658], ["H", 0.3304, 0.4477, 0.2117], ["H", 0.7162, 0.8937, 0.2095], ["H", 0.4163, 0.879, 0.3088], ["H", 0.6583, 0.3372, 0.2175], ["H", 0.6409, 0.6698, 0.9155], ["H", 0.8231, 0.8623, 0.8922], ["H", 0.7011, 0.0261, 0.8807], ["H", 0.9961, 0.3044, 0.8821]]}, "structure_after_r2scan": {"lattice_angstrom": [[11.424, 0.0, 0.0], [-5.712, 9.894, 0.0], [0.0, 0.0, 28.041]], "sites_fractional": [["W", 0.2158, 0.6941, 0.0542], ["Se", 0.8807, 0.3605, 0.9948], ["Se", 0.8816, 0.3606, 0.1137], ["W", 0.3817, 0.027, 0.0538], ["Se", 0.0498, 0.6948, 0.9948], ["Se", 0.049, 0.6939, 0.114], ["W", 0.2154, 0.1942, 0.0534], ["Se", 0.8836, 0.8612, 0.9946], ["Se", 0.8811, 0.8605, 0.1136], ["W", 0.3806, 0.5256, 0.0532], ["Se", 0.0483, 0.1944, 0.9938], ["Se", 0.0491, 0.194, 0.1133], ["W", 0.5482, 0.8613, 0.0536], ["Se", 0.214, 0.5271, 0.9942], ["Se", 0.2153, 0.5263, 0.1134], ["W", 0.5484, 0.3602, 0.0532], ["Se", 0.2147, 0.0265, 0.9942], ["Se", 0.2158, 0.0284, 0.1136], ["W", 0.7157, 0.6943, 0.0535], ["Se", 0.3816, 0.3598, 0.9934], ["Se", 0.3829, 0.3605, 0.1126], ["W", 0.8824, 0.0276, 0.0536], ["Se", 0.5475, 0.6939, 0.9944], ["Se", 0.5472, 0.6929, 0.1123], ["W", 0.7148, 0.194, 0.0539], ["Se", 0.3811, 0.8604, 0.9942], ["Se", 0.3826, 0.861, 0.1137], ["W", 0.8827, 0.5277, 0.054], ["Se", 0.5483, 0.193, 0.9939], ["Se", 0.5482, 0.1943, 0.1132], ["W", 0.049, 0.8607, 0.0544], ["Se", 0.7163, 0.5272, 0.9942], ["Se", 0.715, 0.5276, 0.1128], ["W", 0.0479, 0.3603, 0.0538], ["Se", 0.7156, 0.028, 0.994], ["Se", 0.7154, 0.0272, 0.1131], ["Si", 0.5657, 0.5916, 0.3317], ["Si", 0.2196, 0.0394, 0.6929], ["O", 0.9078, 0.137, 0.3757], ["O", 0.4664, 0.0334, 0.3594], ["O", 0.0038, 0.782, 0.2864], ["O", 0.1948, 0.426, 0.3988], ["O", 0.3946, 0.1963, 0.3105], ["O", 0.2471, 0.5716, 0.6066], ["O", 0.413, 0.4926, 0.3492], ["O", 0.108, 0.6277, 0.2518], ["Si", 0.5329, 0.697, 0.2422], ["O", 0.2021, 0.8905, 0.6872], ["O", 0.119, 0.132, 0.4142], ["O", 0.7637, 0.4821, 0.7262], ["O", 0.872, 0.9274, 0.425], ["O", 0.682, 0.0639, 0.6829], ["O", 0.9653, 0.2983, 0.4486], ["O", 0.5072, 0.4009, 0.698], ["O", 0.7514, 0.6828, 0.4618], ["Zr", 0.6015, 0.8931, 0.6495], ["O", 0.755, 0.3454, 0.5396], ["O", 0.0634, 0.3132, 0.5649], ["O", 0.7781, 0.9133, 0.7701], ["Si", 0.246, 0.1419, 0.4424], ["Si", 0.5096, 0.3404, 0.4709], ["O", 0.6107, 0.3802, 0.6061], ["O", 0.2806, 0.5104, 0.6971], ["O", 0.5753, 0.3808, 0.8732], ["O", 0.5744, 0.1215, 0.5828], ["O", 0.9826, 0.9652, 0.3416], ["O", 0.954, 0.5502, 0.326], ["O", 0.3455, 0.126, 0.4036], ["Si", 0.5604, 0.0316, 0.8254], ["O", 0.6106, 0.6162, 0.2221], ["O", 0.591, 0.3783, 0.2183], ["Si", 0.233, 0.1776, 0.784], ["O", 0.567, 0.3389, 0.7835], ["O", 0.9, 0.549, 0.8958], ["Si", 0.1451, 0.7462, 0.7134], ["O", 0.8296, 0.2374, 0.6077], ["O", 0.2487, 0.7636, 0.7555], ["Si", 0.1034, 0.4441, 0.4394], ["O", 0.9621, 0.232, 0.8174], ["O", 0.0498, 0.3736, 0.6551], ["O", 0.2052, 0.9524, 0.3376], ["O", 0.5029, 0.9055, 0.531], ["O", 0.5803, 0.7722, 0.7046], ["O", 0.7506, 0.1045, 0.5276], ["O", 0.2259, 0.5485, 0.3158], ["Si", 0.7289, 0.2051, 0.5632], ["Si", 0.4511, 0.9676, 0.5738], ["O", 0.8785, 0.9683, 0.8849], ["O", 0.5916, 0.0534, 0.7693], ["O", 0.3292, 0.8097, 0.2886], ["O", 0.1042, 0.7849, 0.5178], ["O", 0.1421, 0.6326, 0.8554], ["O", 0.8133, 0.6296, 0.8058], ["O", 0.5171, 0.1381, 0.8446], ["Si", 0.8414, 0.6311, 0.7492], ["Zr", 0.2675, 0.2326, 0.2728], ["O", 0.5642, 0.7089, 0.2994], ["Si", 0.9458, 0.3368, 0.7836], ["Si", 0.92, 0.4961, 0.3803], ["Zr", 0.9004, 0.0361, 0.8204], ["O", 0.3537, 0.3962, 0.5869], ["Zr", 0.5049, 0.0587, 0.43], ["O", 0.5343, 0.2131, 0.4697], ["O", 0.9795, 0.1227, 0.6267], ["O", 0.0826, 0.0725, 0.8016], ["O", 0.7042, 0.0576, 0.8498], ["O", 0.0907, 0.4328, 0.7585], ["O", 0.7121, 0.6978, 0.8962], ["O", 0.5784, 0.4275, 0.5182], ["Si", 0.9717, 0.0425, 0.3884], ["Zr", 0.9559, 0.7799, 0.5563], ["O", 0.0704, 0.0259, 0.6928], ["O", 0.8094, 0.5931, 0.5619], ["Si", 0.2422, 0.4522, 0.7518], ["Si", 0.2523, 0.4427, 0.3459], ["O", 0.5979, 0.8438, 0.2173], ["Si", 0.6906, 0.4381, 0.5567], ["O", 0.2833, 0.1073, 0.7443], ["Si", 0.496, 0.2661, 0.8331], ["Si", 0.7337, 0.8238, 0.7224], ["Zr", 0.2987, 0.7079, 0.8129], ["O", 0.8278, 0.2594, 0.7448], ["O", 0.8366, 0.3313, 0.3781], ["O", 0.3377, 0.5664, 0.7902], ["O", 0.051, 0.5407, 0.4145], ["O", 0.9795, 0.8873, 0.6143], ["O", 0.1264, 0.0426, 0.2633], ["O", 0.683, 0.8938, 0.5855], ["Zr", 0.2419, 0.4592, 0.5527], ["O", 0.914, 0.433, 0.8177], ["Si", 0.9791, 0.2596, 0.6142], ["Si", 0.2563, 0.6534, 0.2723], ["O", 0.3094, 0.1358, 0.6496], ["Si", 0.3546, 0.0768, 0.3484], ["O", 0.1991, 0.0261, 0.4824], ["O", 0.6989, 0.106, 0.4273], ["O", 0.4482, 0.8788, 0.8382], ["Si", 0.6062, 0.3653, 0.7277], ["O", 0.3112, 0.3565, 0.2198], ["O", 0.2417, 0.3122, 0.7598], ["Si", 0.077, 0.9336, 0.3065], ["O", 0.3373, 0.2195, 0.8289], ["O", 0.0153, 0.3944, 0.8982], ["Si", 0.848, 0.2143, 0.4085], ["O", 0.3399, 0.9098, 0.4616], ["O", 0.6703, 0.6576, 0.3751], ["O", 0.6194, 0.5075, 0.3007], ["O", 0.4353, 0.8837, 0.622], ["Si", 0.962, 0.9871, 0.6503], ["O", 0.5795, 0.4389, 0.4257], ["O", 0.3657, 0.6334, 0.2371], ["Si", 0.7114, 0.5845, 0.4161], ["O", 0.1345, 0.6329, 0.6763], ["Zr", 0.4344, 0.3277, 0.6335], ["Si", 0.9765, 0.6308, 0.2765], ["O", 0.9059, 0.8848, 0.5158], ["O", 0.7754, 0.7101, 0.7234], ["O", 0.6784, 0.8613, 0.4888], ["O", 0.6006, 0.2308, 0.7062], ["Si", 0.6598, 0.9398, 0.5333], ["O", 0.8115, 0.9152, 0.6744], ["O", 0.3462, 0.2871, 0.4681], ["O", 0.1856, 0.2985, 0.3185], ["Si", 0.671, 0.5228, 0.2457], ["Si", 0.995, 0.5042, 0.8677], ["O", 0.8344, 0.561, 0.4024], ["Si", 0.1794, 0.5256, 0.6592], ["O", 0.1941, 0.4988, 0.4869], ["O", 0.9996, 0.7005, 0.737], ["Si", 0.6773, 0.1534, 0.7256], ["O", 0.8332, 0.5673, 0.2456], ["Si", 0.8026, 0.8411, 0.4718], ["Si", 0.2429, 0.9181, 0.5019], ["O", 0.3234, 0.9739, 0.5528], ["Zr", 0.7442, 0.5569, 0.8691], ["H", 0.3089, 0.4375, 0.212], ["H", 0.6924, 0.8887, 0.2094], ["H", 0.4096, 0.8527, 0.3078], ["H", 0.6367, 0.3271, 0.2165], ["H", 0.6443, 0.6882, 0.9191], ["H", 0.8246, 0.8733, 0.8943], ["H", 0.7034, 0.0396, 0.8835], ["H", 0.0049, 0.3194, 0.8788]]}, "definitions": "The barrier for holes is the channel's valence edge less the insulator's, and that for electrons is the insulator's conduction edge less the channel's. By our own rule, the glass's valence edge passes over one filled level for every 20 anions, which in oxides usually puts it 0.2 to 0.7 eV under the highest, and with nitrogen can put it further. Its conduction edge passes over up to as many empty levels that are spread over fewer than ten atoms.", "run_times": ["r²SCAN and HSE06 on the channel in our DFT code, 2 runs (3 to 12 atoms): 24 to 45 s each on 16 vCPUs (AMD EPYC, Intel Xeon).", "melt, quench and vibrations of the glass with PET-MAD, 6 runs (105 atoms): 2,096 to 2,919 s each on 4 vCPUs (AMD EPYC).", "r²SCAN relaxation of the glass in our DFT code, 6 runs (105 atoms): 147 to 298 s each on 16 vCPUs (AMD EPYC, Intel Xeon).", "levels of the glass in our DFT code, once with HSE06 and twice with dielectric-dependent PBE0, 6 runs (105 atoms): 172 to 448 s each on 16 vCPUs (AMD EPYC, Intel Xeon).", "melt and quench of the film with PET-MAD, 16 runs (147 atoms): 1,331 to 2,833 s each on 4 vCPUs (AMD EPYC, Intel Xeon).", "relaxation of the sheet on the film with PET-MAD and D3, 16 runs (183 atoms): 484 to 774 s each on 4 vCPUs (AMD EPYC).", "r²SCAN+rVV10 relaxation of the stack in our DFT code, 16 runs (183 atoms): 76 to 252 s each on 16 vCPUs (AMD EPYC, Intel Xeon)."]}